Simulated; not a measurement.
{"formula": "La2Te", "space_group": "I4/mmm", "property": "surface energy and work function", "of": {"face": "(1 0 3)", "terminations": ["La, with Te at 0.31 Å beneath it as cut", "Te, with La at 1.38 Å beneath it as cut"]}, "method": {"name": "r²SCAN+rVV10 on a slab", "program": "dft", "known_error": "In our r²SCAN tests, work functions were 0.2 eV too low on average and up to 0.7 (37 faces of 16 crystals), and five elements' mean surface energies within 21% of measurement; compounds' are untested."}, "notes": ["The surface stress is rough: in our test on one face of a metal, it went from 0.8 to 1.9 N/m with the mesh and the thickness.", "The cut breaks 15.3 La–La (3.24 to 4.14 Å) and 15.3 La–Te (3.32 to 3.40 Å) bonds per nm², for the two new faces together.", "The slab's two sides differ, so its energy and stress are their means, and any pair of numbers is in the order of the terminations.", "The slab is bare and stoichiometric. A learned potential (PET-OMat) chose its cut and starting positions, from which r²SCAN+rVV10 relaxed it, with its middle held. A reconstruction may have been missed, and no other thickness was tried.", "The values leave out spin–orbit coupling."], "structure": {"cell": {"a": 4.581, "c": 18.156}, "sites": [["La", "4c", 0, 0.5, 0], ["La", "4e", 0, 0, 0.1791], ["Te", "4e", 0, 0, 0.3617]], "relaxed_in": "r²SCAN+rVV10", "starting_structure": "a calculated one from the Alexandria database", "slab": {"atoms": 18, "thickness_A": 11.0, "surface_cell": {"a": 4.58, "b": 11.61, "gamma": 101.4}}}, "values": {"mean_surface_energy_J_per_m2": 0.99, "work_function_eV": [3.16, 3.52], "mean_tensile_surface_stress_averaged_over_directions_N_per_m": 1.3, "outer_atoms_move_out_from_slab_middle_A": [{"La": -0.12}, {"Te": -0.12}]}, "ground_state": {"method": "r²SCAN+rVV10", "program": "dft", "energy_above_hull_meV_per_atom": 0, "magnetic_order": "none"}, "notes_on_the_results": {"notes": ["Another cut of this face gives 0.99 J/m²."]}, "run_times": {"this_property": ["The learned potential PET-OMat, first guess at the structure, which DFT may not use (6 atoms): 8 s on 4 vCPUs (Intel Xeon).", "The learned potential PET-OMat, screening and relaxations of candidate slabs, 3 runs (at most 96 atoms): from 28 s (1 face) to 1.9 min (12 faces) on 16 vCPUs (AMD EPYC), summing to 3.0 min.", "r²SCAN+rVV10 relaxation in a fixed cell, 2 runs (cell with vacuum): 43 s (12 atoms, 64 k-points, 5 steps) and 4.2 min (18 atoms, 32 k-points, 6 steps) on 4 vCPUs (AMD EPYC).", "r²SCAN+rVV10 relaxation in a fixed cell, 4 runs (cell with vacuum): from 2.5 min (18 atoms, 32 k-points, 5 steps) to 3.6 min (36 atoms, 16 k-points, 6 steps) on 16 vCPUs (Intel Xeon), summing to 12 min.", "r²SCAN+rVV10 single point, 5 runs: from 52 s (12 atoms, 144 k-points, cell with vacuum) to 6.4 min (18 atoms, 72 k-points, cell with vacuum) on 4 vCPUs, summing to 15 min.", "r²SCAN+rVV10 single point, 6 runs: from 38 s (12 atoms, 648 k-points) to 2.6 min (36 atoms, 36 k-points, cell with vacuum) on 16 vCPUs (Intel Xeon), summing to 7.7 min.", "Together these used 7.5 vCPU-hours.", "These runs were for 6 cuts of its faces together."]}}